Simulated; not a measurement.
{"formula": "PON", "space_group": "I2_12_12_1", "property": "Seebeck coefficient against doping and temperature", "of": {"carriers": "electrons"}, "method": {"name": "Boltzmann equation at a constant relaxation time, on r²SCAN's bands with spin–orbit coupling", "program": "The DFT code and BoltzTraP2 26.3.1", "known_error": "In our only tests with gaps over 1 eV in r²SCAN, on three oxides and TiCoSb, whose gaps reach 2.2 eV, it fell short of all 14 measured coefficients, typically by a third."}, "notes": ["BoltzTraP2 interpolated the bands from 212 k-points that symmetry leaves distinct, and misses further points near the edges by about 1 meV.", "Each mass is that of one parabolic band with as many electrons and the same conductivity or Seebeck coefficient.", "The values without an axis are for grains of all orientations side by side.", "While one sign of carrier conducts, the coefficient depends on how the relaxation time changes with energy, and not on its length. The second set of values has scattering in proportion to the density of states, which in doped crystals missed measurements by more, nearly always falling short, and sometimes had the wrong sign.", "Doping only moves the Fermi level in the static crystal's bands, which is crude at 10²¹ per cm³. Phonon drag and polarons are left out, and whether the crystal can be so doped or so heated isn't calculated.", "The remaining notes are on the crystal's structure and ground state.", "The gap in r²SCAN is typically 20 to 30% too narrow, by our tests."], "caution": "Some of these results are doubtful; see the notes after them.", "values": {"net_doping_per_cm3": [1e+18, 1e+19, 1e+20, 1e+21], "seebeck_coefficient_microvolt_per_K": {"300 K": [-478, -286, -143, -57], "600 K": [-621, -425, -244, -106], "900 K": [-699, -501, -310, -145]}, "seebeck_coefficient_with_scattering_by_density_of_states_microvolt_per_K": {"300 K": [-395, -203, -51, -17], "600 K": [-506, -310, -134, -40], "900 K": [-583, -386, -199, -67]}, "seebeck_coefficient_by_axis_microvolt_per_K": {"a": {"300 K": [-477, -286, -142, -59], "600 K": [-622, -426, -245, -110], "900 K": [-702, -505, -314, -150]}, "b": {"300 K": [-475, -284, -142, -50], "600 K": [-615, -419, -238, -95], "900 K": [-690, -492, -300, -136]}, "c": {"300 K": [-481, -290, -146, -61], "600 K": [-628, -431, -250, -112], "900 K": [-706, -508, -316, -150]}}, "conductivity_over_relaxation_time_1e18_per_ohm_m_s": {"300 K": [0.037, 0.36, 3.4, 28], "600 K": [0.032, 0.32, 3.1, 26], "900 K": [0.029, 0.28, 2.8, 24]}, "conductivity_over_relaxation_time_by_axis_1e18_per_ohm_m_s": {"a": {"300 K": [0.034, 0.34, 3.1, 26], "600 K": [0.03, 0.3, 2.9, 25], "900 K": [0.026, 0.26, 2.6, 23]}, "b": {"300 K": [0.043, 0.42, 3.9, 30], "600 K": [0.037, 0.36, 3.5, 27], "900 K": [0.031, 0.31, 3.0, 25]}, "c": {"300 K": [0.034, 0.33, 3.2, 28], "600 K": [0.031, 0.31, 3.0, 27], "900 K": [0.028, 0.28, 2.8, 25]}}, "fermi_level_above_the_conduction_band_bottom_eV": {"300 K": [-0.07, -0.01, 0.08, 0.25], "600 K": [-0.22, -0.1, 0.03, 0.23], "900 K": [-0.4, -0.22, -0.04, 0.2]}, "conductivity_mass_in_electron_masses": {"300 K": [0.77, 0.77, 0.83, 1.0], "600 K": [0.87, 0.87, 0.91, 1.1], "900 K": [0.99, 0.99, 1.0, 1.2]}, "seebeck_mass_in_electron_masses": {"300 K": [0.88, 0.91, 1.2, 1.9], "600 K": [1.3, 1.4, 1.5, 1.9], "900 K": [1.6, 1.6, 1.7, 1.9]}, "highest_power_factor_over_relaxation_time_1e10_W_per_m_K2_s": {"300 K": 9.4, "600 K": 29, "900 K": 51}, "doping_at_that_power_factor_per_cm3": {"300 K": 4e+20, "600 K": 8e+20, "900 K": 1e+21}, "seebeck_coefficient_at_that_power_factor_microvolt_per_K": {"300 K": -83, "600 K": -117, "900 K": -145}, "with_a_coefficient_of_at_least_100_microvolt_per_K": {"highest_power_factor_over_relaxation_time_1e10_W_per_m_K2_s": {"300 K": 9.2}, "doping_at_that_power_factor_per_cm3": {"300 K": 3e+20}, "seebeck_coefficient_at_that_power_factor_microvolt_per_K": {"300 K": -101}}, "gap_of_these_bands_eV": 5.81}, "structure": {"cell": {"a": 4.449, "b": 4.777, "c": 7.024}, "sites": [["P", "4c", 0, 0.25, 0.1391], ["O", "4b", 0.25, 0.3749, 0], ["N", "4a", 0.144, 0, 0.25]], "relaxed_in": "r²SCAN", "starting_structure": "a calculated one from the Materials Project"}, "ground_state": {"method": "r²SCAN", "program": "dft", "energy_above_hull_meV_per_atom": 0, "magnetic_order": "none"}, "notes_on_the_results": {"notes": ["The bands have a gap of 5.81 eV, against a gap of 5.81 eV without spin–orbit coupling.", "Within 0.3 eV of their bottom, the conduction bands have minima at Γ (one valley), at a point near k = (0, 0.49, 0.01) (2 valleys, in one spin–orbit branch, 0.09 eV higher), at a point near k = (0, 0.49, 0.01) (2 valleys, in one spin–orbit branch, 0.10 eV higher) and at Γ (one valley, 0.22 eV higher). Here k is in the reciprocal axes of the conventional cell. Valleys with a barrier of under 15 meV between them count as one. Where the coupling parts the spins, a valley that is named for a point may lie beside it.", "The highest power factor is sought among the dopings of 10¹⁷ to 10²¹ per cm³ that give the coefficient the carriers' own sign, and leave the Fermi level within 0.5 eV of the gap. At 900 K it is still rising at one of those limits. At 300 K its coefficient is under 100 μV/K in size, so the carriers' own conduction of heat would leave a poor thermoelectric."]}, "run_times": {"this_property": ["r²SCAN+SOC single point with band energies, 2 runs (6 atoms, 5×5×5 k-mesh): 5 s (bands at 141 k-points) and 8 s (bands at 102 k-points) on 16 vCPUs.", "r²SCAN+SOC single point with band energies (6 atoms, 5×5×5 k-mesh, bands at 9 k-points): 8 s on 4 vCPUs (AMD EPYC).", "BoltzTraP2, band interpolation and Boltzmann transport (6 atoms, 10 bands, 212 irreducible k-points): 9 s on 4 vCPUs (AMD EPYC).", "BoltzTraP2, band interpolation and search for valleys (6 atoms, 10 bands, 212 irreducible k-points): 5 s on 4 vCPUs (AMD EPYC).", "Together these used 4.9 vCPU-minutes."]}}